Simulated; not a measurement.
{"material": "amorphous SiO₂/largely crystalline HfO₂ with an oxide layer of 50% Dy and 50% Ra, at 3.6×10¹⁴ cations/cm²", "family": "thinner and thicker dipole layers between amorphous silica and largely crystalline hafnia", "design": {"dopant": "Ra", "codopant": "Dy", "share": 50, "cations": 4}, "added_cations_1e14_per_cm2": {"Dy": 1.81, "Ra": 1.81}, "method": "Learned potentials made this structure. NEP89 quenched the two films, and PET-MAD relaxed them, and then, with every mass set to 25 u, melted the middle of the stack at 5000 K, held it at 3200 K for 4.5 ps, cooled it to 1400 K in 9 ps and then to 100 K, and relaxed it. r²SCAN in our DFT code at 500 eV (PAW, Γ point, dipole correction) then relaxed it for up to 12 steps, towards 0.12 eV/Å. Atoms tagged 0 stayed where the potentials put them, and those tagged 2 moved as one body. The undoped stacks' and crystalline oxides' values were calculated beforehand in our DFT code, with the same PAW files. A threshold shift is the vacuum step of a blank, which is the same stack with a layer of HfO₂, less this stack's. The learned potential is poor for open 4f shells, so it melted Y in place of Dy, and only the DFT relaxation tells the two apart. There Dy is trivalent, with its 4f electrons held in the core, so their levels are left out of the gap. The blank's layer has as many cations as this one. What HSE06 adds to the blank is taken from a blank with eight. No cell was tested for whether bonds still join the silica to the hafnia.", "check_against_measurements": "At this dose the method failed its check. With La, Al and Y, mean shifts from the blank were 0.165 V off, where predicting no shift gives 0.166, though the three came out in the measured order. From the stack with no layer, which wasn't the check's zero, they were 0.05 V off. The measured values were interpolated or scaled from other doses, and the other elements and quantities are unchecked at this one. Measured with Dy alone, in other stacks: about −0.25 V from a 1 nm cap, of which an unknown share reached the interface (Van Elshocht et al., Journal of Vacuum Science and Technology B 27, 209, 2009). No measured shift was compared for Ra.", "limits": "There is no silicon channel, gate metal or fixed charge, and the layer was put at the interface by hand. The potentials have no explicit long-range electrostatics. PET-MAD's energies favour large dipoles more than r²SCAN's do, so it probably exaggerates differences between layers. The slab's free faces can set its gap. The melt's height is fixed by an assumed volume for each oxide, which the added thickness mostly repeats.", "note": "This is one small glass. Its step scatters from glass to glass by 0.6 to 1.2 V, depending on the layer, so only the mean of many is a prediction. A state's shares are as our DFT code divides it among the atoms, and another division would give other shares.", "caution": "Some of these results are doubtful; see the notes after them.", "zero_of_the_shifts": "The blank only adds HfO₂ to HfO₂, which should shift nothing, yet its vacuum step lies 0.21 ± 0.05 V from that of the stack with no layer, for an unknown cause. So the zero of these shifts is unsure by about that much, and those from the blank were mostly more negative than the measured ones.", "threshold_shift_of_all_cells_V": {"mean": -0.518, "standard_error": 0.079, "cells": 128, "mean_from_the_stack_with_no_layer": -0.305}, "r2SCAN": {"vacuum_step_hafnia_less_silica_eV": -0.997, "slab_gap_eV": 4.423, "highest_filled_state_shares": {"O": 0.93, "Si": 0.0, "Hf": 0.05, "Ra": 0.0, "Dy": 0.01}, "lowest_empty_state_shares": {"O": 0.41, "Si": 0.0, "Hf": 0.59, "Ra": 0.0, "Dy": 0.0}, "threshold_shift_V": 0.078, "largest_force_left_eV_per_angstrom": 0.069, "dopants": {"Dy": {"effective_coordination_number": 5.27, "oxygen_bond_angstrom": 2.264, "share_of_its_oxygens_on_Si": 0.3, "share_of_its_oxygens_on_Hf": 0.7}, "Ra": {"effective_coordination_number": 6.06, "oxygen_bond_angstrom": 2.784, "share_of_its_oxygens_on_Si": 0.33, "share_of_its_oxygens_on_Hf": 0.67}}, "Si_O_Si_bridges": 46, "oxygens_on_one_Si": 4, "O_O_bonds": 0}, "structure_from_the_learned_potentials": {"cell_angstrom": [10.5, 10.5, 28.0], "elements": "O Si O Si O O O O O O Si O Si O O O O Si O Si O O O Si O O Si O O O O Si Si Si O O Si O Si O O O O O O O Si Si Si O Si O Si Si O Si O O O O Si O Si Si O O O O O O Si O O Hf O O Hf Hf Hf Hf O Hf O O Hf O Hf Hf Hf Hf O Hf O O O Hf O O Hf Hf O O O O O O O O O O O Hf Hf O O O O O Hf O Hf Hf O Hf Hf O O O Hf O O O O O O O Hf O O O O O O O Ra Dy O Dy O O O O Ra", "tags": "011100111010010010100100011001100000111000110001110100000111101111111011211212222112122221111221122112222122121211212221211211122221121111121211111111111", "positions_angstrom": [[3.092, 1.121, 7.582], [10.491, 8.488, 11.592], [5.508, 5.699, 9.5], [5.715, 9.507, 10.79], [2.183, 6.984, 5.791], [3.866, 6.94, 7.831], [1.491, 2.106, 9.657], [10.399, 7.294, 10.525], [2.549, 0.8, 11.669], [9.058, 6.115, 8.5], [2.661, 9.854, 10.841], [5.565, 9.463, 7.424], [1.804, 0.98, 8.547], [0.612, 4.961, 9.916], [3.583, 2.873, 5.768], [0.832, 9.074, 6.429], [8.341, 1.2, 10.017], [8.568, 6.41, 6.99], [2.018, 10.096, 9.382], [7.041, 9.083, 7.985], [3.903, 4.361, 8.065], [10.22, 8.325, 13.163], [1.005, 6.893, 8.102], [4.42, 4.039, 6.551], [9.868, 6.897, 6.1], [6.308, 9.069, 12.273], [6.434, 0.19, 12.685], [9.535, 0.22, 5.421], [8.294, 2.97, 8.05], [10.458, 1.187, 11.808], [4.117, 9.185, 10.653], [8.001, 0.454, 5.954], [0.483, 0.132, 6.156], [3.167, 1.306, 5.977], [6.786, 10.088, 5.216], [8.024, 4.979, 6.367], [3.509, 5.771, 11.856], [7.163, 5.287, 11.55], [8.43, 4.409, 12.119], [7.524, 7.674, 7.231], [7.779, 2.079, 5.775], [0.487, 0.898, 7.603], [6.708, 9.007, 9.589], [9.902, 5.175, 12.251], [7.997, 10.326, 7.483], [5.934, 3.531, 6.757], [3.774, 6.914, 6.187], [7.963, 2.739, 9.654], [1.342, 1.843, 11.252], [1.604, 8.956, 11.705], [7.532, 3.424, 6.699], [4.132, 6.643, 13.019], [3.947, 5.738, 8.938], [5.308, 9.598, 5.826], [4.627, 8.132, 5.475], [0.841, 7.464, 6.578], [4.285, 0.281, 5.409], [6.451, 3.27, 9.993], [5.8, 0.612, 11.198], [9.467, 9.559, 10.932], [9.022, 0.552, 11.34], [4.343, 5.45, 5.723], [0.002, 6.318, 9.244], [5.933, 4.671, 10.672], [8.847, 3.478, 10.822], [1.925, 5.632, 12.297], [1.359, 3.288, 11.914], [3.138, 6.142, 10.266], [8.025, 0.62, 12.632], [1.712, 0.873, 5.344], [0.808, 4.759, 11.52], [8.088, 3.967, 13.596], [3.828, 3.108, 20.777], [4.122, 0.438, 15.394], [5.646, 0.67, 13.991], [9.028, 8.354, 22.732], [1.466, 1.381, 17.376], [10.325, 3.103, 22.36], [2.414, 8.355, 21.259], [5.077, 3.103, 22.362], [6.549, 10.103, 20.97], [6.657, 1.215, 17.397], [2.84, 10.092, 17.168], [9.077, 6.602, 20.774], [9.32, 10.132, 18.592], [9.028, 1.356, 22.732], [10.325, 6.602, 22.36], [10.326, 10.102, 22.361], [7.662, 1.353, 21.256], [1.391, 8.354, 17.539], [2.714, 4.852, 19.123], [9.115, 3.021, 18.532], [5.172, 4.73, 18.298], [9.077, 10.102, 20.774], [3.779, 8.356, 22.735], [6.643, 8.306, 17.25], [10.403, 1.365, 18.76], [3.779, 4.86, 22.736], [2.413, 4.856, 21.26], [4.206, 6.444, 18.696], [5.366, 10.022, 16.851], [0.969, 4.853, 22.782], [3.779, 1.356, 22.734], [9.029, 4.855, 22.733], [1.3, 6.605, 20.971], [7.838, 8.34, 19.09], [9.079, 3.104, 20.774], [6.222, 8.352, 22.78], [7.821, 2.821, 17.005], [6.55, 3.103, 20.971], [1.364, 8.085, 15.506], [5.076, 10.102, 22.361], [4.1, 3.052, 18.673], [2.15, 1.11, 15.305], [6.221, 1.353, 22.783], [5.399, 7.075, 16.242], [1.3, 3.104, 20.973], [1.3, 10.105, 20.972], [7.663, 4.853, 21.256], [7.902, 1.316, 19.118], [2.412, 1.355, 21.26], [9.124, 6.721, 18.614], [0.238, 3.411, 17.33], [7.662, 8.354, 21.257], [4.099, 10.01, 18.712], [2.891, 6.755, 17.275], [5.238, 1.313, 18.869], [3.828, 10.104, 20.776], [5.076, 6.602, 22.36], [6.549, 6.603, 20.969], [3.828, 6.606, 20.776], [8.371, 4.864, 19.055], [8.135, 6.97, 16.879], [0.971, 8.354, 22.784], [0.292, 10.121, 17.021], [2.674, 8.46, 19.176], [1.735, 4.845, 17.166], [3.419, 9.363, 14.384], [2.803, 3.052, 17.183], [0.971, 1.353, 22.784], [10.377, 8.412, 18.887], [6.221, 4.852, 22.782], [5.237, 8.233, 18.756], [5.161, 2.105, 16.319], [10.042, 6.216, 14.737], [3.465, 7.177, 15.026], [0.319, 6.321, 17.553], [1.311, 9.8, 14.231], [7.886, 10.07, 17.108], [2.66, 1.309, 19.093], [4.589, 4.503, 11.625], [2.049, 5.301, 15.322], [6.191, 4.351, 15.359]]}, "structure_after_r2SCAN": {"cell_angstrom": [10.5, 10.5, 28.0], "elements": "O Si O Si O O O O O O Si O Si O O O O Si O Si O O O Si O O Si O O O O Si Si Si O O Si O Si O O O O O O O Si Si Si O Si O Si Si O Si O O O O Si O Si Si O O O O O O Si O O Hf O O Hf Hf Hf Hf O Hf O O Hf O Hf Hf Hf Hf O Hf O O O Hf O O Hf Hf O O O O O O O O O O O Hf Hf O O O O O Hf O Hf Hf O Hf Hf O O O Hf O O O O O O O Hf O O O O O O O Ra Dy O Dy O O O O Ra", "tags": "011100111010010010100100011001100000111000110001110100000111101111111011211212222112122221111221122112222122121211212221211211122221121111121211111111111", "positions_angstrom": [[3.092, 1.121, 7.582], [10.525, 8.441, 11.588], [5.5, 5.667, 9.522], [5.721, 9.463, 10.774], [2.183, 6.984, 5.791], [3.866, 6.94, 7.831], [1.552, 2.132, 9.631], [10.473, 7.25, 10.514], [2.603, 0.802, 11.622], [9.058, 6.115, 8.5], [2.677, 9.846, 10.824], [5.565, 9.463, 7.424], [1.804, 0.98, 8.547], [0.629, 4.907, 9.829], [3.583, 2.873, 5.768], [0.832, 9.074, 6.429], [8.342, 1.114, 9.936], [8.568, 6.41, 6.99], [2.012, 10.091, 9.37], [7.041, 9.083, 7.985], [3.903, 4.361, 8.065], [10.27, 8.254, 13.153], [1.005, 6.893, 8.102], [4.42, 4.039, 6.551], [9.868, 6.897, 6.1], [6.358, 9.04, 12.239], [6.525, 0.163, 12.608], [9.535, 0.22, 5.421], [8.294, 2.97, 8.05], [10.5, 1.13, 11.665], [4.126, 9.158, 10.635], [8.001, 0.454, 5.954], [0.483, 0.132, 6.156], [3.167, 1.306, 5.977], [6.786, 10.088, 5.216], [8.024, 4.979, 6.367], [3.487, 5.66, 11.765], [7.09, 5.101, 11.574], [8.452, 4.318, 12.056], [7.524, 7.674, 7.231], [7.779, 2.079, 5.775], [0.487, 0.898, 7.603], [6.712, 8.966, 9.577], [9.865, 5.189, 12.078], [7.997, 10.326, 7.483], [5.934, 3.531, 6.757], [3.774, 6.914, 6.187], [7.941, 2.658, 9.62], [1.383, 1.831, 11.217], [1.628, 8.948, 11.69], [7.532, 3.424, 6.699], [4.254, 6.539, 12.816], [3.947, 5.738, 8.938], [5.308, 9.598, 5.826], [4.627, 8.132, 5.475], [0.841, 7.464, 6.578], [4.285, 0.281, 5.409], [6.418, 3.172, 9.926], [5.83, 0.572, 11.151], [9.481, 9.475, 10.897], [9.07, 0.49, 11.246], [4.343, 5.45, 5.723], [0.013, 6.293, 9.226], [5.877, 4.548, 10.636], [8.839, 3.386, 10.763], [1.909, 5.588, 12.253], [1.313, 3.267, 11.895], [3.09, 6.126, 10.22], [8.098, 0.594, 12.549], [1.712, 0.873, 5.344], [0.792, 4.732, 11.438], [8.293, 3.843, 13.545], [4.222, 2.758, 20.504], [4.282, 0.185, 15.235], [5.792, 0.667, 13.928], [9.423, 8.004, 22.459], [1.752, 1.109, 17.16], [10.72, 2.753, 22.087], [2.808, 8.005, 20.986], [5.472, 2.753, 22.088], [6.943, 9.753, 20.697], [6.966, 0.865, 17.192], [3.118, 9.777, 16.929], [9.472, 6.252, 20.501], [9.637, 9.786, 18.303], [9.423, 1.006, 22.459], [10.72, 6.252, 22.087], [10.721, 9.752, 22.088], [8.057, 1.003, 20.983], [1.711, 8.006, 17.331], [3.086, 4.532, 18.848], [9.43, 2.68, 18.265], [5.528, 4.388, 18.053], [9.472, 9.752, 20.502], [4.174, 8.006, 22.462], [6.949, 7.994, 17.04], [10.723, 1.011, 18.511], [4.173, 4.51, 22.463], [2.807, 4.506, 20.987], [4.572, 6.115, 18.402], [5.658, 9.71, 16.592], [1.364, 4.504, 22.509], [4.173, 1.006, 22.461], [9.423, 4.505, 22.46], [1.695, 6.255, 20.698], [8.186, 8.012, 18.819], [9.474, 2.754, 20.5], [6.616, 8.002, 22.507], [8.127, 2.445, 16.766], [6.945, 2.753, 20.698], [1.662, 7.714, 15.314], [5.471, 9.752, 22.088], [4.479, 2.662, 18.34], [2.351, 0.885, 15.126], [6.616, 1.003, 22.51], [5.604, 6.736, 16.179], [1.694, 2.754, 20.7], [1.694, 9.755, 20.699], [8.058, 4.503, 20.983], [8.255, 0.944, 18.848], [2.807, 1.005, 20.987], [9.431, 6.369, 18.351], [0.521, 3.097, 17.085], [8.057, 8.004, 20.984], [4.431, 9.687, 18.461], [3.155, 6.437, 17.081], [5.626, 0.913, 18.734], [4.222, 9.755, 20.503], [5.471, 6.253, 22.087], [6.944, 6.253, 20.696], [4.223, 6.256, 20.503], [8.697, 4.516, 18.797], [8.39, 6.605, 16.637], [1.365, 8.004, 22.511], [0.576, 9.781, 16.695], [3.022, 8.138, 18.917], [2.064, 4.533, 16.937], [3.613, 9.152, 14.226], [3.039, 2.732, 16.972], [1.365, 1.003, 22.511], [10.693, 8.081, 18.631], [6.616, 4.502, 22.509], [5.593, 7.932, 18.565], [5.332, 1.857, 16.414], [10.253, 5.917, 14.61], [3.717, 6.909, 14.86], [0.608, 5.979, 17.316], [1.419, 9.516, 14.256], [8.194, 9.721, 16.827], [3.029, 0.969, 18.823], [4.468, 4.33, 11.472], [2.485, 4.967, 15.116], [6.463, 4.126, 15.35]]}, "notes_on_the_results": {"known_limit": "Where our DFT code holds a lanthanide's 4f shell in the core, it uses pslibrary's PAW files with an added f projector. That projector was set by agreement with VASP, so a repeat in VASP isn't wholly independent. "}, "run_times": ["melt and quench of 2 cells with the learned potential PET-MAD, 64 runs (153 atoms): 2,595 to 5,361 s each on 4 vCPUs (AMD EPYC, Intel Xeon).", "r²SCAN relaxation in our DFT code, 128 runs (153 atoms): 208 to 2,687 s each on 16 vCPUs (AMD EPYC, Intel Xeon).", "HSE06 single point in our DFT code, 4 runs (153 atoms): 413 to 945 s each on 16 vCPUs (AMD EPYC, Intel Xeon)."]}